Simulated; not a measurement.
{"formula": "Ni2NbGa", "space_group": "Fm-3m", "property": "relaxed structure and ground state", "method": {"name": "LAK", "program": "VASP 6.6.1", "in_general": "The crystal is relaxed with density functional theory in VASP, a plane-wave PAW code, using LAK, a meta-GGA functional, with spin. DFT starts from a learned potential's guess (PET-MAD or PET-OMat) where that lies near the starting structure, and from the starting structure too where the guess goes far. A few collinear magnetic orders are tried wherever a moment survives, and the relaxation keeps the starting symmetry unless such an order lowers it. All this is at 0 K, for perfectly ordered crystals, without zero-point energy, spin–orbit coupling, a Hubbard U or long-range dispersion forces. VASP gives the energies, forces and stresses, and our own optimiser moves the atoms and the cell, with the stress corrected for the finite cutoff."}, "structure": {"cell": {"a": 6.016}, "sites": [["Ni", "8c", 0.25, 0.25, 0.25], ["Nb", "4a", 0, 0, 0], ["Ga", "4b", 0.5, 0.5, 0.5]], "relaxed_in": "LAK", "starting_structure": "a calculated one from the Materials Project", "before_relaxation": {"space_group": "Fm-3m", "cell": {"a": 5.947}, "sites": [["Ni", "8c", 0.25, 0.25, 0.25], ["Nb", "4a", 0, 0, 0], ["Ga", "4b", 0.5, 0.5, 0.5]]}}, "values": {"volume_Å3_per_atom": 13.61, "density_g_per_cm3": 8.54, "formation_energy_eV_per_atom": -0.295, "band_gap_eV": 0.0, "magnetic_order": "none"}, "notes_on_the_results": {"notes": ["Relaxed Ni₂NbGa: space group Fm-3m, 4 atoms in the primitive cell, 13.61 Å³ per atom, 8.54 g/cm³", "Neighbours: Ni has 4 Ga at 2.60 Å, 4 Nb at 2.60 Å and 6 Ni at 3.01 Å. Nb has 8 Ni at 2.60 Å and 6 Ga at 3.01 Å. Ga has 8 Ni at 2.60 Å and 6 Nb at 3.01 Å.", "Formation energy: −0.295 eV per atom, from ferromagnetic fcc Ni (space group Fm-3m), bcc Nb (space group Im-3m) and α-Ga (space group Cmce).", "Magnetism: no moments. No lower state came from starting with parallel spins.", "Band gap (LAK): none, so it is a metal. The density of states at the Fermi level, averaged over about 0.1 eV, is 0.54 per eV per atom."]}, "run_times": {"this_calculation": ["VASP, LAK single point, 3 runs (4 atoms, light settings): from 58 s (432 k-points) to 2.7 min (5×5×5 k-mesh, spin-polarised) on 4 vCPUs (AMD EPYC), summing to 5.2 min.", "The learned potential PET-OMat, finite-difference Hessian to precondition DFT's relaxation, 2 runs (4 atoms): 8 to 11 s each on 4 vCPUs.", "VASP, LAK relaxation (4 atoms, 7×7×7 k-mesh, 3 steps): 3.1 min on 4 vCPUs (AMD EPYC).", "VASP, LAK relaxation (4 atoms, 2,000 k-points, 3 steps): 3.9 min on 16 vCPUs (AMD EPYC).", "VASP, LAK single point with band energies (4 atoms, 9×9×9 k-mesh, bands at 83 k-points): 3.8 min on 4 vCPUs (AMD EPYC).", "Together these used 1.9 vCPU-hours."]}}